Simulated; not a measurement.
{"formula": "RbPaPuO6", "space_group": "Imma", "property": "electric field gradients and quadrupole couplings", "method": {"name": "r²SCAN", "program": "dft", "known_error": "In our tests on 74 crystals, none a known magnet or with a U, 83 quadrupole couplings lay typically 10% from the measured ones, but small ones can be far off, and in four salts with nearly degenerate d orbitals Fe's Mössbauer splittings were mostly 1.6 to 3 times too large."}, "notes": ["The gradients are for atoms at rest. Vzz is the tensor's principal value of largest size. A coupling is the size of eQVzz/h, for the isotope's tabulated quadrupole moment Q (Stone, IAEA, INDC(NDS)-0833, 2021). A site's number counts its element's sites in the structure's order.", "Spin–orbit coupling is left out, which can move the gradients at and beside Pa and Pu. In our tests it moved some heavy elements' by next to nothing, and Bi's in Bi₂Se₃ by over half.", "The remaining notes are on the crystal's structure and ground state.", "Few compounds of Pa have been made, so a missing competing phase is likelier than usual.", "A partly filled 5f shell has several states in r²SCAN, and a calculation can end in one that is up to 0.1 eV per atom above the lowest, with another gap and another ranking of the magnetic orders.", "r²SCAN puts the filled 5f levels of plutonium too high and the empty ones too low, so the real gap may be much wider than r²SCAN's, as it was by 1.5 to 2 eV in our tests of three dioxides.", "The ground state's band edges weren't searched for again with spin–orbit coupling, so its gap with that may be too wide. The ground state's two gaps alone don't show whether spin–orbit coupling has inverted the bands.", "r²SCAN can choose the wrong magnetic order, or give one to a crystal that really has none."], "caution": "Some of these results are doubtful; see the notes after them.", "values": {"sites": {"Rb": {"Vzz_1e21_V_per_m2": -1.14, "asymmetry": 0.6, "Vzz_axis": "along c (towards a neighbouring O)", "isotope": "87Rb", "quadrupole_coupling_size_MHz": 3.67, "highest_NQR_line_MHz": 1.94}, "Pa": {"Vzz_1e21_V_per_m2": null}, "Pu": {"Vzz_1e21_V_per_m2": null}, "O1": {"Vzz_1e21_V_per_m2": 3.75, "asymmetry": 0.29, "isotope": "17O", "quadrupole_coupling_size_MHz": 2.32, "highest_NQR_line_MHz": 0.684}, "O2": {"Vzz_1e21_V_per_m2": -0.52, "asymmetry": 0.51, "isotope": "17O", "quadrupole_coupling_size_MHz": 0.324, "highest_NQR_line_MHz": 0.093}, "O3": {"Vzz_1e21_V_per_m2": 3.78, "asymmetry": 0.73, "isotope": "17O", "quadrupole_coupling_size_MHz": 2.34, "highest_NQR_line_MHz": 0.648}}}, "structure": {"cell": {"a": 7.924, "b": 7.95, "c": 11.062}, "sites": [["Rb", "4e", 0, 0.25, 0.5986], ["Pa", "4a", 0, 0, 0], ["Pu", "4c", 0.25, 0.25, 0.25], ["O", "4e", 0, 0.25, 0.3131], ["O", "4e", 0, 0.25, 0.9303], ["O", "16j", 0.2001, 0.0663, 0.127]], "relaxed_in": "r²SCAN", "starting_structure": "a calculated one from the Alexandria database"}, "ground_state": {"method": "r²SCAN", "program": "dft", "energy_above_hull_meV_per_atom": 106, "magnetic_order": "antiferromagnetic"}, "notes_on_the_results": {"notes": ["In 10²¹ V/m², Vzz comes out as −14.3 (asymmetry 0.90) at Pa and −14.7 (asymmetry 0.54) at Pu. That isn't given as a value, since the f shell may be partly filled, and this calculation can't be relied on for which of its orbitals are filled.", "The gradients are those of the magnetic state, whose order, uneven filling of the orbitals or slight distortion can give a site a gradient or an asymmetry that the structure's symmetry forbids. Where it makes a site's atoms differ, the largest is given. Vzz runs from −14.3 to −13.5 at Pa. An NQR line leaves out the hyperfine field of that order, which would split it.", "Where the asymmetry is near 1, Vzz's sign and axis say little.", "The remaining notes are on the crystal's structure and ground state.", "The crystal's relaxation moved far from the starting structure.", "The ground state's moments on plutonium are the spins alone, without the orbital moments that spin–orbit coupling brings. The real moments on plutonium, and their order, may be quite different, or they may vanish."]}, "run_times": {"this_property": ["r²SCAN single point with electric field gradients (36 atoms, 64 k-points, spin-polarised): 6.3 min on 16 vCPUs (Intel Xeon)."]}}